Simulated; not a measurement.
{"formula": "AgMnO2", "space_group": "C2/m", "property": "Bader charges", "method": {"name": "r²SCAN+U (U = 1.7 eV on Mn), with Bader's analysis of the density", "program": "our DFT code", "known_error": "In our tests on over 100 crystals, our DFT code's and VASP's mean charges of an element differed by 0.01 e in the median, and by about 0.3 e at most, in perchlorates, where our DFT code's match a calculation with all the electrons."}, "notes": ["A Bader charge is not an oxidation state: in a salt it's usually smaller, and in an alloy it also counts how the atoms share the space.", "Our own script averages the atoms' charges, and gives any maximum of the density on a bond between two like atoms of a non-metal or metalloid to those atoms.", "The remaining notes are on the crystal's structure and ground state.", "In our tests on oxides, the gap in r²SCAN with a U missed measured ones by 0.5 eV on average, and was about as often too wide as too narrow.", "r²SCAN+U can choose the wrong magnetic order, or give one to a crystal that really has none."], "caution": "The crystal's structure or ground state is in some doubt; see the notes after the results.", "structure": {"cell": {"a": 5.595, "b": 2.901, "c": 6.348, "beta": 101.94}, "sites": [["Ag", "2a", 0, 0, 0], ["Mn", "2d", 0, 0.5, 0.5], ["O", "4i", 0.099, 0, 0.3353]], "relaxed_in": "r²SCAN+U (U = 1.7 eV on Mn)", "starting_structure": "a calculated one from the Materials Cloud three-dimensional crystals database, as copied in the data set Massive Atomic Diversity"}, "values": {"mean_charges_e": {"Ag": 0.53, "Mn": 1.82, "O": -1.18}, "mean_basin_volumes_Å3": {"Ag": 18.6, "Mn": 8.1, "O": 11.9}}, "ground_state": {"method": "r²SCAN+U", "program": "our DFT code", "energy_above_hull_meV_per_atom": 0, "magnetic_order": "antiferromagnetic"}, "notes_on_the_results": {"notes": ["The remaining notes are on the crystal's structure and ground state.", "In its magnetic order, a distortion strains the crystal by up to 0.3%, which is averaged out in the structure that is given."]}, "run_times": {"this_property": ["Our DFT code, r²SCAN+U single point with Bader charges (8 atoms, 390 k-points, spin-polarised): 20 s on 16 vCPUs (AMD EPYC)."]}}